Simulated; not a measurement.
{"formula": "BaLa2O4", "space_group": "Pnma", "property": "vacancy", "of": {"defect": "La vacancy", "charge": 0}, "method": {"name": "r²SCAN supercell, relaxed in a fixed cell", "program": "dft", "known_error": "In 25 pure metals the vacancy's energy was 0.3 eV from the measured one on average and up to 1.1 eV off, and five vacancies other than O's in compounds with a gap were 0.2 to 1.1 eV too low; no alloy or metallic compound was checked, and of magnetic compounds only two oxides, whose O vacancies were 0.3 and 0.9 eV too high."}, "notes": ["Only the neutral defect was calculated, though in a crystal with a gap a charged one may cost less.", "An element's sites are numbered in the order in which the structure lists them.", "The remaining notes are on the crystal's structure and ground state.", "The gap in r²SCAN is typically 20 to 30% too narrow, by our tests."], "structure": {"cell": {"a": 10.715, "b": 3.703, "c": 12.652}, "sites": [["Ba", "4c", 0.2508, 0.25, 0.1456], ["La", "4c", 0.0733, 0.25, 0.8851], ["La", "4c", 0.0844, 0.25, 0.3886], ["O", "4c", 0.0684, 0.25, 0.5778], ["O", "4c", 0.2852, 0.25, 0.8219], ["O", "4c", 0.3726, 0.25, 0.5164], ["O", "4c", 0.4915, 0.25, 0.2837]], "relaxed_in": "r²SCAN", "starting_structure": "a calculated one from the Materials Project"}, "values": {"formation_energy_with_its_atom_put_in_its_element_eV": null, "element_as": null, "change_of_net_moment_muB": null}, "ground_state": {"method": "r²SCAN", "program": "dft", "energy_above_hull_meV_per_atom": 0, "magnetic_order": "none"}, "notes_on_the_results": {"notes": ["Its energy isn't settled. Of the 58 atoms over 5.1 Å away, it moves 1 by more than the 0.5 Å that is allowed. The largest such move is O's 0.71 Å, so the supercell may be too small for it, or the crystal unstable. In a supercell of 84 atoms that repeats every 10.7 Å, the calculation gave 11.59 eV for the vacancy on La2, against double hcp La (space group P6_3/mmc). The cell's net moment changed by 1.00 μB. A lone vacancy's energy in this crystal may be very different, so nothing here counts as a value. A learned potential (PET-OMat) gave DFT its first guess. Eight further starting structures for DFT had a new bond between two of the vacancy's anions. Those gave no clearly lower form."]}, "run_times": {"this_property": ["The learned potential PET-OMat, relaxations of a supercell with a vacancy (83 atoms, 2 defect positions): 70 s on 16 vCPUs (Intel Xeon).", "r²SCAN relaxation in a fixed cell, 29 runs (4 k-points): from 41 s (83 atoms, 6 steps) to 4.5 min (83 atoms, spin-polarised, 16 steps) on 16 vCPUs, summing to 63 min.", "r²SCAN single point, 34 runs: from 14 s (28 atoms, 81 k-points) to 4.6 min (83 atoms, 3×3×3 k-mesh, spin-polarised) on 16 vCPUs, summing to 39 min.", "r²SCAN single point (28 atoms, 12 k-points): 15 s on 4 vCPUs (Intel Xeon 6975P-C).", "Together these used 28 vCPU-hours.", "Its runs, timed or not, include those on the perfect crystal, but not any shared ones behind its element's energy."]}}